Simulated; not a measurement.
{"formula": "SrAlO(BO3)", "space_group": "Pccn", "property": "Seebeck coefficient against doping and temperature", "of": {"carriers": "electrons"}, "method": {"name": "Boltzmann equation at a constant relaxation time, on r²SCAN's bands with spin–orbit coupling", "program": "The DFT code and BoltzTraP2 26.3.1", "known_error": "In our only tests with gaps over 1 eV in r²SCAN, on three oxides and TiCoSb, whose gaps reach 2.2 eV, it fell short of all 14 measured coefficients, typically by a third. Our checks add no k-points between the lines that a note describes, so a value can occasionally be off by several times what they show, above all where many bands cross near an edge, as in a supercell."}, "notes": ["Each mass is that of one parabolic band with as many electrons and the same conductivity or Seebeck coefficient.", "The values without an axis are for grains of all orientations side by side.", "While one sign of carrier conducts, the coefficient depends on how the relaxation time changes with energy, and not on its length. The second set of values has scattering in proportion to the density of states, which in doped crystals missed measurements by more, nearly always falling short, and sometimes had the wrong sign.", "The highest power factor is sought among the dopings of 10¹⁷ to 10²¹ per cm³ that give the coefficient the carriers' own sign, and leave the Fermi level within 0.5 eV of the gap.", "Doping only moves the Fermi level in the static crystal's bands, which is crude at 10²¹ per cm³. Phonon drag and polarons are left out, and whether the crystal can be so doped or so heated isn't calculated.", "The remaining notes are on the crystal's structure and ground state.", "The gap in r²SCAN is typically 20 to 30% too narrow, by our tests."], "caution": "Some of these results are doubtful; see the notes after them.", "structure": {"cell": {"a": 8.894, "b": 14.256, "c": 5.799}, "sites": [["Sr", "8e", 0.081, 0.1508, 0.2102], ["Al", "8e", 0.2091, 0.5712, 0.6282], ["B", "8e", 0.0977, 0.0873, 0.7136], ["O", "8e", 0.0262, 0.5384, 0.7188], ["O", "8e", 0.1164, 0.1801, 0.7629], ["O", "8e", 0.1965, 0.6244, 0.3571], ["O", "8e", 0.2093, 0.0429, 0.5856]], "relaxed_in": "r²SCAN", "starting_structure": "a calculated one from the Materials Project"}, "values": {"net_doping_per_cm3": [1e+18, 1e+19, 1e+20, 1e+21], "seebeck_coefficient_microvolt_per_K": {"300 K": [-407, -216, -70, null], "600 K": [-498, -302, -128, null], "900 K": [-552, -355, -170, null]}, "seebeck_coefficient_with_scattering_by_density_of_states_microvolt_per_K": {"300 K": [-362, -175, -45, null], "600 K": [-450, -256, -90, null], "900 K": [-501, -305, -125, null]}, "seebeck_coefficient_by_axis_microvolt_per_K": {"a": {"300 K": [-407, -216, -70, null], "600 K": [-497, -301, -126, null], "900 K": [-549, -352, -167, null]}, "b": {"300 K": [-407, -216, -71, null], "600 K": [-499, -303, -129, null], "900 K": [-552, -355, -170, null]}, "c": {"300 K": [-408, -217, -71, null], "600 K": [-499, -303, -129, null], "900 K": [-553, -356, -172, null]}}, "conductivity_over_relaxation_time_1e18_per_ohm_m_s": {"300 K": [0.055, 0.54, 5.2, null], "600 K": [0.053, 0.53, 5.2, null], "900 K": [0.052, 0.52, 5.0, null]}, "conductivity_over_relaxation_time_by_axis_1e18_per_ohm_m_s": {"a": {"300 K": [0.051, 0.5, 4.8, null], "600 K": [0.049, 0.49, 4.7, null], "900 K": [0.047, 0.47, 4.5, null]}, "b": {"300 K": [0.047, 0.47, 4.5, null], "600 K": [0.046, 0.45, 4.4, null], "900 K": [0.044, 0.44, 4.3, null]}, "c": {"300 K": [0.067, 0.67, 6.4, null], "600 K": [0.065, 0.65, 6.3, null], "900 K": [0.064, 0.64, 6.2, null]}}, "fermi_level_above_the_conduction_band_bottom_eV": {"300 K": [-0.06, 0.01, 0.15, null], "600 K": [-0.17, -0.04, 0.13, null], "900 K": [-0.3, -0.12, 0.1, null]}, "conductivity_mass_in_electron_masses": {"300 K": [0.52, 0.52, 0.54, null], "600 K": [0.53, 0.53, 0.55, null], "900 K": [0.54, 0.55, 0.56, null]}, "seebeck_mass_in_electron_masses": {"300 K": [0.51, 0.51, 0.52, null], "600 K": [0.52, 0.52, 0.53, null], "900 K": [0.52, 0.52, 0.53, null]}, "highest_power_factor_over_relaxation_time_1e10_W_per_m_K2_s": {"300 K": 3.0, "600 K": 8.4, "900 K": 15}, "doping_at_that_power_factor_per_cm3": {"300 K": 3e+19, "600 K": 9e+19, "900 K": 2e+20}, "seebeck_coefficient_at_that_power_factor_microvolt_per_K": {"300 K": -133, "600 K": -133, "900 K": -138}, "gap_of_these_bands_eV": 4.96}, "ground_state": {"method": "r²SCAN", "program": "dft", "energy_above_hull_meV_per_atom": 70, "magnetic_order": "none"}, "notes_on_the_results": {"notes": ["The bands have a gap of 4.96 eV, against a gap of 4.96 eV without spin–orbit coupling.", "The sums count the calculated bands' states within 1.2 eV of the band edges, with BoltzTraP2's limit on the Fermi function's argument (fd._FD_XMAX) set to 60. For the second set, our script finds the mean squared velocity at each energy in bins of 0.005 meV, on up to eight randomly shifted k-meshes.", "BoltzTraP2 interpolated the bands from 396 k-points that symmetry leaves distinct, and misses further points near the edges by about 1 meV. The crystal's lattice planes lie up to 14.3 Å apart, so each k-point near a band edge was put on a line of 16 across the zone, at right angles to those planes. As a check, the sums were repeated with lines of half as many, and with a Fourier series that is smoother from one line to the next, each time with other random shifts. That changes the given tables of Seebeck coefficients and conductivities by 2% or less, with a coefficient's size taken as at least 86 μV/K and at most 500.", "A null Seebeck coefficient at one doping is where the Fermi level would lie over 0.5 eV beyond the gap, which wasn't calculated.", "The remaining notes are on the crystal's structure and ground state.", "The crystal's relaxation moved far from the starting structure.", "Another structure of this formula, one from OQMD in space group Pccn too but with its atoms arranged differently, lies 69 meV per atom below the crystal."]}, "run_times": {"this_property": ["r²SCAN+SOC single point with band energies, 3 runs (56 atoms, 12 k-points): from 98 s (bands at 18 k-points) to 3.7 min (bands at 77 k-points) on 16 vCPUs (Intel Xeon), summing to 8.2 min.", "r²SCAN+SOC single point with band energies, 3 runs (56 atoms, 12 k-points, bands at 99 k-points): 3.3 to 9.2 min each on 16 vCPUs (Intel Xeon), summing to 19 min.", "BoltzTraP2, band interpolation and Boltzmann transport, 3 runs (56 atoms, 34 bands): from 22 s (214 irreducible k-points) to 32 s (396 irreducible k-points) on 4 vCPUs (AMD EPYC), summing to 86 s.", "Together these used 7.2 vCPU-hours."]}}